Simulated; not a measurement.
{"material": "CaSnO₃/KTa₀.₅Nb₀.₅O₃ on SrTiO₃(001)", "family": "junctions of perovskite oxides", "design": {"substrate": "SrTiO3", "face": "001", "first": "CaSnO3", "second": "KTa0.5Nb0.5O3"}, "junction": "CaSnO₃/KTa₀.₅Nb₀.₅O₃ on SrTiO₃(001)", "structure": "perovskite", "substrate": "SrTiO₃", "face": "(001)", "method": {"program": "dft", "version": "0.2.0 for most permittivities and relaxations of superlattices", "settings": "PAW at 520 eV. Each layer is relaxed in r²SCAN as a strained bulk crystal. Its band edges are those of a dielectric-dependent hybrid, which is PBE0 with its share of exact exchange set once to the inverse of the layer's electronic permittivity in r²SCAN. r²SCAN adds the shifts from a finer k-mesh and from spin–orbit coupling. The potentials at the atoms of an r²SCAN superlattice line up the two layers, whose middles are held while the interfaces relax, and the barriers are the mean of its two interfaces'."}, "check_against_measurements": {"summary": "The barrier for holes was compared with five measured junctions (Schafranek et al., 2011; Treske et al., 2015; Baniecki et al., 2017; Kim et al., 2019; Hoffmann et al., 2026), which are too few for a verdict. Two of the five are photoemission values that their authors think 0.3 and 0.4 eV too small, and two more junctions were left out since laboratories disagree. Its mean error was 0.58 eV in a value, more than the measured values' mean size of 0.34 eV, and 0.43 eV in a change between two junctions, which beats predicting no change (0.73 eV) only through one of the five. Two barriers calculated as 1.1 eV were measured as 0.16 and 0.30 eV, and one calculated as −0.54 eV as 0.15 eV. HSE06, which hadn't been chosen beforehand, did better on the same five, with 0.37 eV in a value and 0.16 eV in a change. The barrier for electrons did worse than predicting no change, with a mean error of 1.2 eV on six junctions, whose values were derived from valence offsets and gaps, or from tunnelling fits that their authors call underestimates (Kim et al., 2017 and 2019; Cho et al., 2021). Alloys and the gaps are unchecked.", "properties": {"barrier for holes": {"bar": "missed, with too few cases, an error in a change of 0.43 eV, against a bar of 0.35 and 0.73 for predicting no change, and an error in a value of 0.58 eV, against a bar of 0.17", "least_change_taken_as_resolved": "0.75 eV"}}, "failed": {"barrier for electrons": "an error in a change of 0.83 eV, against a bar of 0.13 and 0.27 for predicting no change"}}, "warnings": "An alloy is one small ordered cell, the interfaces are undoped, and the atoms don't vibrate. Whether a layer could be grown, or would relax its strain, separate or take another structure, is untested. Each bulk layer keeps a centre of inversion, so a ferroelectric is calculated unpolarised. The superlattice's free planes can polarise. In five junctions with a titanate, barring their moves in the plane changed the r²SCAN line-up by up to 0.05 eV. Relaxed in the DFT code's r²SCAN, eleven alloys' lattice constants lay from 0.1% below to 0.8% above the interpolated ones, so an alloy's strains can be out by that much. Two B cations in equal amounts are in rock-salt order, whose gap may be far from a random alloy's. The layers share an AO plane at one interface and a BO₂ plane at the other, and the barriers are the mean of the two. Those planes leave no charge even where the cations' valences differ, so any electron gas is left out.", "definitions": "The barrier for electrons is the second layer's conduction edge less the first's, and that for holes is the first's valence edge less the second's. Of the four methods, the last is the result, and the only one that the check against measurements speaks of. The substrate only sets the lattice in the plane. Strain is positive under tension, against a lattice that in an alloy is interpolated linearly between calculated ones.", "barriers_from_the_first_layer_into_the_second_eV": {"r²SCAN": {"electrons": -1.006, "holes": -0.128}, "HSE06": {"electrons": -0.933, "holes": -0.226}, "dielectric-dependent hybrid": {"electrons": -1.092, "holes": -0.631}, "that hybrid with spin–orbit coupling": {"electrons": -1.176, "holes": -0.635}}, "calculated_alignment": "straddling (type I)", "layers": [{"material": "CaSnO₃", "is_an_ordered_model_of_an_alloy": false, "strains_along_the_cell_vectors_in_the_plane_percent": [-1.23, -1.23], "principal_strains_in_the_plane_percent": [-1.23, -1.23], "strain_along_the_growth_percent": 0.82, "mean_bonds_A": {"Sn–O": 2.053}, "mean_B_O_B_angles_degrees": {"in the plane": 146.3, "across the plane": 147.1}, "electronic_permittivity_r2scan": 3.89, "share_of_exact_exchange": 0.257, "orbitals_of_the_edges_r2scan": {"valence": {"O 2p": 0.989, "Sn 4d": 0.005, "Ca 3p": 0.006}, "conduction": {"O 2s": 0.253, "O 2p": 0.213, "Sn 5s": 0.388, "Ca 3s": 0.007, "Ca 4s": 0.139}}, "gap_eV": {"r²SCAN": 3.435, "HSE06": 4.385, "dielectric-dependent hybrid": 5.185, "that hybrid with spin–orbit coupling": 5.189}, "structure_before_relaxing_A": {"symbols": ["O", "O", "O", "O", "O", "O", "O", "O", "O", "O", "O", "O", "Sn", "Sn", "Sn", "Sn", "Ca", "Ca", "Ca", "Ca"], "cell": [[5.524, 0.0, 0.0], [0.0, 5.524, 0.0], [0.0, 0.0, 7.968127]], "positions": [[1.2429, 1.5191, -0.199221], [4.0049, 1.2429, 0.199221], [1.5191, 4.2811, -0.199221], [4.2811, 4.0049, 0.199221], [0.276176, 0.0, 1.992032], [2.485824, 2.762, 1.992032], [1.2429, 1.5191, 4.183284], [4.0049, 1.2429, 3.784843], [1.5191, 4.2811, 4.183284], [4.2811, 4.0049, 3.784843], [-0.276176, 0.0, 5.976095], [3.038176, 2.762, 5.976095], [0.0, 0.0, 0.0], [2.762, 2.762, 0.0], [0.0, 0.0, 3.984064], [2.762, 2.762, 3.984064], [2.762, 0.0, 1.992032], [0.0, 2.762, 1.992032], [2.762, 0.0, 5.976095], [0.0, 2.762, 5.976095]]}, "structure_after_relaxing_A": {"symbols": ["O", "O", "O", "O", "O", "O", "O", "O", "O", "O", "O", "O", "Sn", "Sn", "Sn", "Sn", "Ca", "Ca", "Ca", "Ca"], "cell": [[5.524, 0.0, 0.0], [0.0, 5.524, 0.0], [0.0, 0.0, 7.974237]], "positions": [[1.088994, 1.664017, 7.544875], [3.850994, 1.097983, 0.429362], [1.673006, 4.426017, 7.544875], [4.435006, 3.859983, 0.429362], [0.55669, 0.193987, 1.993559], [2.20531, 2.955987, 1.993559], [1.088994, 1.664017, 4.41648], [3.850994, 1.097983, 3.557757], [1.673006, 4.426017, 4.41648], [4.435006, 3.859983, 3.557757], [4.96731, -0.193987, 5.980678], [3.31869, 2.568013, 5.980678], [0.0, 0.0, 0.0], [2.762, 2.762, 0.0], [0.0, 0.0, 3.987119], [2.762, 2.762, 3.987119], [2.826311, -0.269662, 1.993559], [-0.064311, 2.492338, 1.993559], [2.697689, 0.269662, 5.980678], [0.064311, 3.031662, 5.980678]]}}, {"material": "KTa₀.₅Nb₀.₅O₃", "is_an_ordered_model_of_an_alloy": true, "strains_along_the_cell_vectors_in_the_plane_percent": [-2.18, -2.18], "principal_strains_in_the_plane_percent": [-2.18, -2.18], "strain_along_the_growth_percent": 0.86, "mean_bonds_A": {"Ta–O": 1.972, "Nb–O": 1.974}, "mean_B_O_B_angles_degrees": {"in the plane": 179.9, "across the plane": 180.0}, "electronic_permittivity_r2scan": 5.23, "share_of_exact_exchange": 0.191, "orbitals_of_the_edges_r2scan": {"valence": {"O 2p": 0.999}, "conduction": {"Ta 5d": 0.428, "Nb 4d": 0.568}}, "gap_eV": {"r²SCAN": 2.3, "HSE06": 3.226, "dielectric-dependent hybrid": 3.461, "that hybrid with spin–orbit coupling": 3.378}, "structure_before_relaxing_A": {"symbols": ["O", "O", "O", "O", "O", "O", "O", "O", "O", "O", "O", "O", "Ta", "Nb", "Nb", "Ta", "K", "K", "K", "K"], "cell": [[5.524, 0.0, 0.0], [0.0, 5.524, 0.0], [0.0, 0.0, 8.092222]], "positions": [[1.2429, 1.5191, -0.202307], [4.0049, 1.2429, 0.202307], [1.5191, 4.2811, -0.202307], [4.2811, 4.0049, 0.202307], [0.276198, 0.0, 2.023055], [2.485802, 2.762, 2.023055], [1.2429, 1.5191, 4.248418], [4.0049, 1.2429, 3.843804], [1.5191, 4.2811, 4.248418], [4.2811, 4.0049, 3.843804], [-0.276198, 0.0, 6.069166], [3.038198, 2.762, 6.069166], [0.0, 0.0, 0.0], [2.762, 2.762, 0.0], [0.0, 0.0, 4.046111], [2.762, 2.762, 4.046111], [2.762, 0.0, 2.023055], [0.0, 2.762, 2.023055], [2.762, 0.0, 6.069166], [0.0, 2.762, 6.069166]]}, "structure_after_relaxing_A": {"symbols": ["O", "O", "O", "O", "O", "O", "O", "O", "O", "O", "O", "O", "Ta", "Nb", "Nb", "Ta", "K", "K", "K", "K"], "cell": [[5.524, 0.0, 0.0], [0.0, 5.524, 0.0], [0.000159, 0.0, 8.055068]], "positions": [[1.381514, 1.382633, 8.055112], [4.141329, 1.381298, -6.7e-05], [1.382831, 4.142702, 8.055135], [4.142646, 4.141367, -4.4e-05], [-2.8e-05, -3.6e-05, 2.007896], [2.762108, 2.761964, 2.019638], [1.379409, 1.380702, 4.027467], [4.143434, 1.379367, 4.027578], [1.380726, 4.144633, 4.02749], [4.144751, 4.143298, 4.027601], [5.524188, 3.6e-05, 6.047172], [2.762051, 2.762036, 6.03543], [0.0, -0.0, 0.0], [2.762, 2.762, 0.0], [8e-05, -0.0, 4.027534], [2.76208, 2.762, 4.027534], [2.762051, -1.1e-05, 2.01378], [2.8e-05, 2.761989, 2.013754], [2.762108, 1.1e-05, 6.041288], [0.000131, 2.762011, 6.041314]]}}], "superlattice": {"thicknesses_A": {"CaSnO₃": 21.9, "KTa₀.₅Nb₀.₅O₃": 26.2}, "atoms_held": [1, 3, 6, 8, 11, 14, 17, 20, 23, 26, 29, 31, 34, 36, 39, 42, 45, 48, 51, 53, 56, 59, 63, 66, 70, 73, 76, 79, 82, 85, 89, 92, 95, 98, 102, 105, 108, 111, 115, 118], "structure_before_relaxing_A": {"symbols": ["O", "O", "O", "O", "O", "O", "O", "O", "O", "O", "O", "O", "O", "O", "O", "O", "O", "O", "O", "O", "O", "O", "O", "O", "O", "O", "O", "O", "O", "O", "O", "O", "O", "Sn", "Sn", "Sn", "Sn", "Sn", "Sn", "Sn", "Sn", "Sn", "Sn", "Sn", "Ca", "Ca", "Ca", "Ca", "Ca", "Ca", "Ca", "Ca", "Ca", "Ca", "Ca", "O", "O", "O", "O", "O", "O", "O", "O", "O", "O", "O", "O", "O", "O", "O", "O", "O", "O", "O", "O", "O", "O", "O", "O", "O", "O", "O", "O", "O", "O", "O", "O", "O", "O", "O", "O", "O", "O", "O", "Ta", "Ta", "Ta", "Nb", "Nb", "Nb", "Nb", "Nb", "Nb", "Nb", "Ta", "Ta", "Ta", "K", "K", "K", "K", "K", "K", "K", "K", "K", "K", "K", "K", "K"], "cell": [[5.524, 0.0, 0.0], [0.0, 5.524, 0.0], [0.000517, 0.0, 48.108123]], "positions": [[1.089511, 1.664017, 47.678761], [1.088994, 1.664017, 7.544875], [1.088994, 1.664017, 15.519112], [3.850994, 1.097983, 8.403599], [3.850994, 1.097983, 16.377836], [1.673523, 4.426017, 47.678761], [1.673006, 4.426017, 7.544875], [1.673006, 4.426017, 15.519112], [4.435006, 3.859983, 8.403599], [4.435006, 3.859983, 16.377836], [0.55669, 0.193987, 1.993559], [0.55669, 0.193987, 9.967796], [0.55669, 0.193987, 17.942033], [2.20531, 2.955987, 1.993559], [2.20531, 2.955987, 9.967796], [2.20531, 2.955987, 17.942033], [1.088994, 1.664017, 4.41648], [1.088994, 1.664017, 12.390717], [1.088994, 1.664017, 20.364954], [3.850994, 1.097983, 3.557757], [3.850994, 1.097983, 11.531994], [3.850994, 1.097983, 19.506231], [1.673006, 4.426017, 4.41648], [1.673006, 4.426017, 12.390717], [1.673006, 4.426017, 20.364954], [4.435006, 3.859983, 3.557757], [4.435006, 3.859983, 11.531994], [4.435006, 3.859983, 19.506231], [4.96731, 5.330013, 5.980678], [4.96731, 5.330013, 13.954915], [3.31869, 2.568013, 5.980678], [3.31869, 2.568013, 13.954915], [3.31869, 2.568013, 21.929152], [0.0, 0.0, -0.0], [5.524, 0.0, 7.974237], [5.524, 0.0, 15.948474], [2.762, 2.762, 7.974237], [2.762, 2.762, 15.948474], [5.524, 0.0, 3.987119], [5.524, 0.0, 11.961356], [5.524, 0.0, 19.935593], [2.762, 2.762, 3.987119], [2.762, 2.762, 11.961356], [2.762, 2.762, 19.935593], [2.826311, 5.254338, 1.993559], [2.826311, 5.254338, 9.967796], [2.826311, 5.254338, 17.942033], [5.459689, 2.492338, 1.993559], [5.459689, 2.492338, 9.967796], [5.459689, 2.492338, 17.942033], [2.697689, 0.269662, 5.980678], [2.697689, 0.269662, 13.954915], [0.064311, 3.031662, 5.980678], [0.064311, 3.031662, 13.954915], [0.064311, 3.031662, 21.929152], [1.381394, 1.382633, 23.942963], [1.381553, 1.382633, 31.998031], [1.381712, 1.382633, 40.053099], [4.141368, 1.381298, 23.942852], [4.141527, 1.381298, 31.99792], [4.141686, 1.381298, 40.052988], [4.141845, 1.381298, 48.108056], [1.382711, 4.142702, 23.942986], [1.38287, 4.142702, 31.998054], [1.383029, 4.142702, 40.053122], [4.142685, 4.141367, 23.942875], [4.142844, 4.141367, 31.997943], [4.143003, 4.141367, 40.053011], [4.143162, 4.141367, 48.108079], [5.524011, 5.523964, 25.950815], [5.52417, 5.523964, 34.005883], [5.524329, 5.523964, 42.060951], [2.762147, 2.761964, 25.962557], [2.762306, 2.761964, 34.017625], [2.762465, 2.761964, 42.072693], [1.379448, 1.380702, 27.970386], [1.379607, 1.380702, 36.025454], [1.379766, 1.380702, 44.080522], [4.143473, 1.379367, 27.970497], [4.143632, 1.379367, 36.025565], [4.143791, 1.379367, 44.080633], [1.380765, 4.144633, 27.970409], [1.380924, 4.144633, 36.025477], [1.381083, 4.144633, 44.080545], [4.14479, 4.143298, 27.97052], [4.144949, 4.143298, 36.025588], [4.145108, 4.143298, 44.080656], [5.524068, 3.6e-05, 21.935023], [5.524227, 3.6e-05, 29.990091], [5.524386, 3.6e-05, 38.045159], [0.000545, 3.6e-05, 46.100227], [2.76209, 2.762036, 29.978349], [2.762249, 2.762036, 38.033417], [2.762408, 2.762036, 46.088485], [5.524039, 0.0, 23.942919], [5.524198, 0.0, 31.997987], [5.524357, 0.0, 40.053055], [2.762039, 2.762, 23.942919], [2.762198, 2.762, 31.997987], [2.762357, 2.762, 40.053055], [2.762, 2.762, 0.0], [5.524119, 0.0, 27.970453], [5.524278, 0.0, 36.025521], [5.524437, 0.0, 44.080589], [2.762119, 2.762, 27.970453], [2.762278, 2.762, 36.025521], [2.762437, 2.762, 44.080589], [2.76209, 5.523989, 25.956699], [2.762249, 5.523989, 34.011767], [2.762408, 5.523989, 42.066835], [5.524067, 2.761989, 25.956673], [5.524226, 2.761989, 34.011741], [5.524385, 2.761989, 42.066809], [2.761988, 1.1e-05, 21.929139], [2.762147, 1.1e-05, 29.984207], [2.762306, 1.1e-05, 38.039275], [2.762465, 1.1e-05, 46.094343], [5.52417, 2.762011, 29.984233], [5.524329, 2.762011, 38.039301], [5.524488, 2.762011, 46.094369]]}, "structure_after_relaxing_A": {"symbols": ["O", "O", "O", "O", "O", "O", "O", "O", "O", "O", "O", "O", "O", "O", "O", "O", "O", "O", "O", "O", "O", "O", "O", "O", "O", "O", "O", "O", "O", "O", "O", "O", "O", "Sn", "Sn", "Sn", "Sn", "Sn", "Sn", "Sn", "Sn", "Sn", "Sn", "Sn", "Ca", "Ca", "Ca", "Ca", "Ca", "Ca", "Ca", "Ca", "Ca", "Ca", "Ca", "O", "O", "O", "O", "O", "O", "O", "O", "O", "O", "O", "O", "O", "O", "O", "O", "O", "O", "O", "O", "O", "O", "O", "O", "O", "O", "O", "O", "O", "O", "O", "O", "O", "O", "O", "O", "O", "O", "O", "Ta", "Ta", "Ta", "Nb", "Nb", "Nb", "Nb", "Nb", "Nb", "Nb", "Ta", "Ta", "Ta", "K", "K", "K", "K", "K", "K", "K", "K", "K", "K", "K", "K", "K"], "cell": [[5.524, 0.0, 0.0], [0.0, 5.524, 0.0], [0.000517, 0.0, 48.108123]], "positions": [[1.161531, 1.648333, 48.008392], [1.088994, 1.664017, 7.544875], [1.087486, 1.659656, 15.498022], [3.850994, 1.097983, 8.403599], [3.833, 1.086959, 16.368701], [1.675133, 4.381645, 48.013324], [1.673006, 4.426017, 7.544875], [1.666635, 4.426486, 15.523435], [4.435006, 3.859983, 8.403599], [4.42879, 3.862589, 16.396948], [0.487058, 0.160608, 2.025913], [0.55669, 0.193987, 9.967796], [0.524625, 0.208585, 17.928306], [2.310626, 2.896101, 1.995683], [2.20531, 2.955987, 9.967796], [2.215952, 2.926754, 17.917372], [1.082629, 1.667472, 4.407835], [1.088994, 1.664017, 12.390717], [0.992539, 1.718183, 20.300058], [3.828038, 1.074018, 3.57505], [3.850994, 1.097983, 11.531994], [3.846017, 1.114564, 19.524981], [1.675638, 4.425401, 4.401936], [1.673006, 4.426017, 12.390717], [1.569935, 4.352204, 20.209102], [4.449422, 3.838617, 3.568029], [4.435006, 3.859983, 11.531994], [4.379604, 3.870131, 19.628607], [4.962707, 5.323802, 5.988268], [4.96731, 5.330013, 13.954915], [3.322108, 2.563101, 5.987759], [3.31869, 2.568013, 13.954915], [3.118472, 2.767577, 22.002274], [0.004482, -0.023243, 0.019578], [5.524, 0.0, 7.974237], [5.513073, 0.007716, 15.942759], [2.762, 2.762, 7.974237], [2.759428, 2.758325, 15.939629], [5.507648, -0.001612, 4.006146], [5.524, 0.0, 11.961356], [5.518338, 0.008418, 19.915549], [2.773992, 2.758516, 4.003399], [2.762, 2.762, 11.961356], [2.704428, 2.732493, 19.917181], [2.78981, 5.27904, 1.971777], [2.826311, 5.254338, 9.967796], [2.795596, 5.249616, 17.944793], [5.493033, 2.519787, 1.973655], [5.459689, 2.492338, 9.967796], [5.449313, 2.525493, 17.98935], [2.692476, 0.266587, 5.978343], [2.697689, 0.269662, 13.954915], [0.067451, 3.028618, 5.982404], [0.064311, 3.031662, 13.954915], [0.020498, 3.018299, 21.901873], [1.203965, 1.572177, 23.739626], [1.381553, 1.382633, 31.998031], [1.384438, 1.388848, 40.040911], [3.994453, 1.25392, 24.079448], [4.141527, 1.381298, 31.99792], [4.140054, 1.389034, 40.05526], [3.913183, 1.202948, 48.450514], [1.458316, 4.232874, 23.852151], [1.38287, 4.142702, 31.998054], [1.385081, 4.144744, 40.041034], [4.275831, 4.02544, 24.065433], [4.142844, 4.141367, 31.997943], [4.140127, 4.143901, 40.055361], [4.340362, 3.900574, 48.459103], [5.614256, 5.553886, 25.957343], [5.52417, 5.523964, 34.005883], [5.545106, 5.531688, 42.048432], [2.701585, 2.758855, 25.9727], [2.762306, 2.761964, 34.017625], [2.738098, 2.769775, 42.072706], [1.394629, 1.379937, 28.010536], [1.379607, 1.380702, 36.025454], [1.388126, 1.392106, 44.108711], [4.159012, 1.390747, 27.958873], [4.143632, 1.379367, 36.025565], [4.149164, 1.402013, 44.029833], [1.382899, 4.143975, 28.002157], [1.380924, 4.144633, 36.025477], [1.381348, 4.150987, 44.108716], [4.147724, 4.156433, 27.945305], [4.144949, 4.143298, 36.025588], [4.137789, 4.158913, 44.029228], [5.299916, -0.114613, 22.021624], [5.517237, 0.000924, 29.991251], [5.524386, 3.6e-05, 38.045159], [-0.104748, 0.001182, 46.058373], [2.779627, 2.767763, 29.981757], [2.762249, 2.762036, 38.033417], [2.874402, 2.759867, 46.111636], [5.524059, 0.078132, 23.951025], [5.524198, 0.0, 31.997987], [5.524748, 0.004664, 40.075414], [2.812259, 2.818827, 23.938967], [2.762198, 2.762, 31.997987], [2.759674, 2.766638, 40.027302], [2.704051, 2.751139, -0.027785], [5.540801, 0.005691, 27.982151], [5.524278, 0.0, 36.025521], [5.516014, 0.021335, 44.11872], [2.769967, 2.764348, 27.973104], [2.762278, 2.762, 36.025521], [2.766294, 2.782993, 44.034792], [2.775461, 5.517924, 26.001238], [2.762249, 5.523989, 34.011767], [2.761481, 5.535083, 42.059247], [5.540894, 2.778139, 25.993393], [5.524226, 2.761989, 34.011741], [5.523822, 2.772512, 42.059034], [2.737017, 0.113461, 21.952559], [2.768424, 0.001805, 29.991591], [2.762306, 1.1e-05, 38.039275], [2.757767, 0.041176, 46.045534], [5.528631, 2.764777, 29.991149], [5.524329, 2.762011, 38.039301], [5.520555, 2.804446, 46.050056]]}}, "run_times": ["r²SCAN relaxation of a strained layer in the DFT code, 4 runs (20 atoms): 25 to 69 s each on 16 vCPUs (AMD EPYC, Intel Xeon).", "r²SCAN bands and permittivity of a strained layer in the DFT code (20 atoms): 197 s on 16 vCPUs (Intel Xeon).", "r²SCAN, HSE06, dielectric-dependent hybrid and spin–orbit levels of a strained layer in the DFT code, 2 runs (20 atoms): 98 to 186 s each on 16 vCPUs (AMD EPYC).", "r²SCAN bands and permittivity of a strained layer in the DFT code (20 atoms): 442 s on 16 vCPUs (AMD EPYC).", "r²SCAN relaxation of the superlattice (120 atoms): 162 s on 16 vCPUs (AMD EPYC)."]}